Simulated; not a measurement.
{"formula": "CoFeP2O7", "space_group": "P1", "property": "altermagnetism and spin splitting", "method": {"name": "r²SCAN+U (U = 2.3 eV on Co and 2.5 eV on Fe)", "program": "dft", "known_error": "Its classing of a given order agreed with a second analysis for all 137 antiferromagnets in our tests, so it is as sure as the calculated order and structure."}, "notes": ["These values belong to the calculated collinear order, which may well not be the real one, and another order would have others.", "In the calculated order, spins are parallel out to 3.39 Å, and opposed in all of the Co–Fe pairs at 3.51 Å and in none of the Co–Co pairs at 4.50 Å. The real crystal's pattern can be another.", "The remaining notes are on the crystal's structure and ground state.", "In our tests on oxides, the gap in r²SCAN with a U missed measured ones by 0.5 eV on average, and was about as often too wide as too narrow.", "r²SCAN+U can choose the wrong magnetic order, or give one to a crystal that really has none."], "structure": {"cell": {"a": 4.496, "b": 5.243, "c": 5.432, "alpha": 103.83, "beta": 97.75, "gamma": 98.6}, "sites": [["Co", "1a", 0, 0, 0], ["Fe", "1a", 0.0317, 0.369, 0.6108], ["P", "1a", 0.4172, 0.8991, 0.5319], ["P", "1a", 0.6012, 0.4642, 0.1043], ["O", "1a", 0.2368, 0.0551, 0.3836], ["O", "1a", 0.224, 0.7646, 0.6942], ["O", "1a", 0.2988, 0.3052, 0.9403], ["O", "1a", 0.5021, 0.6556, 0.3393], ["O", "1a", 0.7235, 0.065, 0.6831], ["O", "1a", 0.7804, 0.6278, 0.9597], ["O", "1a", 0.7908, 0.2941, 0.2272]], "relaxed_in": "r²SCAN+U (U = 2.3 eV on Co and 2.5 eV on Fe)", "starting_structure": "a calculated one from the Open Quantum Materials Database"}, "values": {"is_altermagnet": false, "largest_spin_moment_within_a_sphere_μB": 3.45}, "ground_state": {"method": "r²SCAN+U", "program": "dft", "energy_above_hull_meV_per_atom": 5, "magnetic_order": "antiferromagnetic"}, "notes_on_the_results": {"notes": ["It isn't an altermagnet, since a translation takes one spin's atoms to the other's, which makes the two spins' bands the same at every k-point. None of the orders that were searched is one."]}}